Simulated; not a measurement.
{"formula": "C10H10V", "space_group": "P2_1/c", "property": "band gap", "method": {"name": "HSE06, without phonons or spin–orbit coupling", "program": "dft", "known_error": "In our tests on 44 magnetic insulators of 3d metals, HSE06 missed the measured gap, mostly an edge of absorption, by 0.7 eV on average, and was usually too wide."}, "notes": ["Whether the gap is direct is judged in the zone of the magnetic cell, which is twice as large as the crystal's primitive cell and folds its bands.", "HSE06 can open a false gap in a magnetic chalcogenide, pnictide or intermetallic compound of V, Cr, Fe, Co or Ni that is really a metal, or make a real gap far too wide: in one of our tests three times the measured one.", "Excitations within a partly filled d shell can absorb light far below this gap.", "The remaining notes are on the crystal's structure and ground state.", "r²SCAN+rVV10 can choose the wrong magnetic order, or give one to a crystal that really has none."], "values": {"band_gap_eV": 3.81, "gap_type": "direct", "least_direct_gap_eV": 3.81}, "structure": {"cell": {"a": 5.545, "b": 8.274, "c": 9.905, "beta": 120.5}, "sites": [["V", "2a", 0, 0, 0], ["C", "4e", 0.0682, 0.1956, 0.1758], ["C", "4e", 0.1094, 0.2365, 0.5572], ["C", "4e", 0.2749, 0.0744, 0.2544], ["C", "4e", 0.3422, 0.1844, 0.063], ["C", "4e", 0.4441, 0.0675, 0.1847], ["H", "4e", -0.018, 0.1436, 0.4749], ["H", "4e", 0.0917, 0.7297, 0.298], ["H", "4e", 0.2984, -0.0004, 0.3499], ["H", "4e", 0.4238, 0.207, 0.9863], ["H", "4e", 0.3834, 0.0147, 0.783]], "relaxed_in": "r²SCAN+rVV10", "starting_structure": "a measured one from the Crystallography Open Database"}, "ground_state": {"method": "r²SCAN+rVV10", "program": "dft", "energy_above_hull_meV_per_atom": 197, "band_gap_eV": 2.3, "magnetic_order": "antiferromagnetic"}, "notes_on_the_results": {"notes": ["The remaining notes are on the crystal's structure and ground state.", "Its volume ends 6% smaller than in the measured structure from which it began. The calculation leaves out thermal and zero-point expansion."]}, "run_times": {"this_property": ["HSE06 single point with band energies (84 atoms, 18 k-points, bands at 6 k-points, spin-polarised): 1.7 min on 32 vCPUs (AMD EPYC)."]}}